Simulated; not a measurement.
{"formula": "V6BC3", "space_group": "P2_1/m", "property": "orbital make-up of the electronic states", "method": {"name": "r²SCAN, with Löwdin's projections of the states", "program": "our DFT code", "known_error": "In our tests on 61 crystals, our DFT code and VASP agreed within 0.05 eV on a centre and 1 point on a share nine times in ten, but another choice of orbitals often changes a share by 10 to 60% of itself, and typically moves a centre by 0.1 eV, or by 0.3 for an early metal's d and 0.7 for a metal's p."}, "notes": ["Our DFT code projects the states on free atoms' orbitals, made orthogonal by Löwdin's method, and our own script averages over energy, so counts and shares are approximate.", "A shell's centre is the mean energy of the middle 80% of its filled states, over all its element's atoms, and its marks are the means around their 10% and 90% points. Its count includes its share of the bonds, so a formally empty shell has one too.", "Energies are from the Fermi level, and states are counted down to −17 eV. A shell may have gaps between its marks, so its centre is a mean and needn't be a level. Weight in a distant band can pull a mark far out, and the centre too.", "Densities of states are of both spins, and are converged to about 5%, except beside narrow peaks and in dips. Those at the Fermi level are averaged over about 0.1 eV, so beside a steep edge they take in its tail.", "The rest of the states lies in shells that aren't named, such as most elements' outer s, or in no orbital, as between the atoms. Most metals' empty p shells aren't projected on, so their neighbours' counts and shares take in part of that weight."], "values": {"filled_shells": {"V 3d": {"electrons_per_atom": 3.9, "centre_eV": -2.58, "lower_mark_eV": -6.4, "upper_mark_eV": -0.5}, "B 2p": {"electrons_per_atom": 2.7, "centre_eV": -3.22, "lower_mark_eV": -5.7, "upper_mark_eV": -1.7}, "C 2p": {"electrons_per_atom": 3.3, "centre_eV": -4.43, "lower_mark_eV": -6.0, "upper_mark_eV": -2.9}}, "states_at_the_fermi_level_per_eV_per_atom": 0.52, "mean_states_per_eV_per_atom_in_ranges_from_the_fermi_level": {"−1.5 to 0 eV": 0.59, "−0.3 to 0 eV": 0.44, "0 to 0.3 eV": 0.55, "0 to 1.5 eV": 0.69}, "shares_at_the_fermi_level_percent": {"V 3d": 91, "C 2p": 4, "B 2p": 1, "the rest": 3}, "states_at_the_fermi_level_per_eV_per_atom_of_its_element": {"V 3d": 0.79, "B 2p": 0.076, "C 2p": 0.076}}, "structure": {"cell": {"a": 8.405, "b": 2.968, "c": 8.56, "beta": 110.43}, "sites": [["V", "2e", 0.025, 0.25, 0.3874], ["V", "2e", 0.1111, 0.25, 0.9455], ["V", "2e", 0.3887, 0.25, 0.5419], ["V", "2e", 0.5752, 0.25, 0.9065], ["V", "2e", 0.705, 0.25, 0.2459], ["V", "2e", 0.7699, 0.25, 0.7332], ["B", "2e", 0.4451, 0.25, 0.2966], ["C", "2e", 0.0564, 0.25, 0.1581], ["C", "2e", 0.3408, 0.25, 0.9195], ["C", "2e", 0.8151, 0.25, 0.5013]], "relaxed_in": "r²SCAN", "starting_structure": "a calculated one from the Alexandria database"}, "ground_state": {"method": "r²SCAN", "program": "our DFT code", "energy_above_hull_meV_per_atom": 58, "magnetic_order": "none"}, "notes_on_the_results": {"notes": ["Within 1.5 eV of the Fermi level the density of states, per eV and atom and averaged over about 0.1 eV, is highest (0.98) at the upper end of that range. Within 1.5 eV of the Fermi level it is lowest (0.36) at −0.30 eV."]}, "run_times": {"this_property": ["Our DFT code, r²SCAN single point with density of states (20 atoms, 300 k-points, 1,584-point k-mesh for the density of states): 62 s on 16 vCPUs (AMD EPYC)."]}}